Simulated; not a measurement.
{"formula": "In6SbO12", "space_group": "R-3", "property": "band gap", "method": {"name": "HSE06, without phonons or spin–orbit coupling", "program": "dft", "known_error": "In our tests HSE06 and r²SCAN disagreed on which magnets are half-metals, as on Co₂MnSi and Co₂FeSi, and we have no test of one spin's gap against measurement."}, "notes": ["HSE06 exaggerates a metal's splitting of the spins, and can make a half-metal of one that really has no such gap, or no moments.", "The calculation keeps the crystal's symmetry, so it could miss a gap that needs orbitals or charges to order, or atoms to pair.", "The remaining notes are on the crystal's structure and ground state.", "r²SCAN can give a metal moments that are too large, or that the real one lacks, and can choose the wrong order."], "caution": "The crystal's structure or ground state is in some doubt; see the notes after the results.", "structure": {"cell": {"a": 9.501, "c": 8.965}, "sites": [["In", "18f", 0.0416, 0.2552, 0.6491], ["Sb", "3a", 0, 0, 0], ["O", "18f", 0.0271, 0.2195, 0.3969], ["O", "18f", 0.0312, 0.1926, 0.885]], "relaxed_in": "r²SCAN", "starting_structure": "a calculated one from the Alexandria database"}, "values": {"band_gap_eV": 0.0, "gap_of_one_spin_eV": 3.15}, "ground_state": {"method": "r²SCAN", "program": "dft", "energy_above_hull_meV_per_atom": 68, "band_gap_eV": 0.0, "band_gap_with_spin_orbit_eV": 0.0, "magnetic_order": "ferromagnetic"}, "notes_on_the_results": {"notes": ["It is a half-metal in HSE06: the majority spin has a gap of 3.15 eV, with the Fermi level about 0.4 eV above the gap's lower edge.", "In r²SCAN it is a half-metal too.", "The remaining notes are on the crystal's structure and ground state.", "The ground state's Fermi level lies about 0.1 eV below a gap of about 1.9 eV, with 1 hole between them for every 19 atoms. The crystal's carriers and moments are those of holes in its anions' p bands. A functional without exact exchange spreads such holes too far, and so can a hybrid on the same symmetric structure. A real crystal would probably trap them, on single anions or in bonds between two, and not be a magnetic metal."]}, "run_times": {"this_property": ["HSE06 single point with band energies (19 atoms, 81 k-points, bands at 10 k-points, spin-polarised): 2.0 min on 16 vCPUs (AMD EPYC)."]}}